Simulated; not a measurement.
{"formula": "CoAs", "space_group": "P6_3/mmc", "property": "relaxed structure and formation energy", "method": {"name": "r²SCAN", "program": "dft", "known_error": "On magnetic metals in our tests, it missed measured formation enthalpies by 0.08 eV per atom and volumes by 2% on average. Its competing phases and elements may have used any of our builds. Put on one zero, their energies agreed within 0.13 meV per atom in nine of ten, but about one magnetic run in fifty ended in another state."}, "notes": ["A learned potential took the relaxation's first steps, and DFT finished it. No distortion of lower symmetry was looked for, except any that an order of spins or orbitals brings, so the crystal may be unstable against one.", "The hull is built from a list of measured and predicted phases of these elements, in the same method. Most of those were relaxed by a learned potential and then loosely by DFT, which in a few left the potential's cell as it was.", "In our tests the cohesive energies of 22 transition metals missed by 0.4 eV per atom on average, and a compound carries its elements' errors in proportion.", "The states at the Fermi level are averaged over about 0.1 eV.", "The relaxed crystal is itself among the listed phases, one from the Materials Project.", "r²SCAN puts the magnetic metals Cr, Fe and Co too low in energy beside many of their compounds, so one that has been made can seem unstable, most of all where that element is among its competing phases. In our tests, the formation energies of CoSb, Co₂P, Zr₂Co, HfCo₂, FeGe, FeSi and Cr₃Si lay about 0.1 to 0.2 eV per atom above measured ones, but those of Pt's alloys with Cr or Fe (CrPt₃, FePt, FePt₃ and Fe₃Pt) lay about as far below."], "caution": "Some of these results are doubtful; see the notes after them.", "values": {"formation_energy_eV_per_atom": -0.165, "energy_above_hull_meV_per_atom": 43, "cohesive_energy_eV_per_atom": 3.96, "band_gap_eV": 0.0, "states_at_fermi_level_per_eV_per_atom": 0.49, "unenhanced_sommerfeld_coefficient_mJ_per_K2_per_mol_of_atoms": 1.16, "density_g_per_cm3": 8.21, "volume_Å3_per_atom": 13.54, "magnetic_order": "antiferromagnetic", "kind_of_order_is_decided_in_this_method": true, "net_moment_μB_per_formula_unit": 0.0, "dimensions_of_bonding": 3, "is_polar": false, "nearest_neighbours_Å": {"Co–As": 2.39}, "neighbours": {"Co": "6 As at 2.39 Å and 2 Co at 2.49 Å [CoAs₆ octahedron, angles 85 to 95°]", "As": "6 Co at 2.39 Å"}, "lowest_mixture_of_other_formulas": [{"formula": "CoAs2", "space_group": "P2_1/c", "share_of_atoms": 0.75, "formation_energy_eV_per_atom": -0.277, "structure_is_from": "the Materials Project"}, {"formula": "Co", "share_of_atoms": 0.25}], "energy_above_that_mixture_meV_per_atom": 43}, "measured": ["Measured on CoAs (Pnma): Sommerfeld coefficient 3.42 mJ/(K² mol of atoms) (from 4.5 to 7 K, from the heat capacity, on a single crystal).", "Measured on CoAs (Pnma): band gap 0 eV (a metal, no gap).", "Measured on CoAs (Pnma): band gap 0 eV (metallic, no gap).", "Measured on CoAs (orthorhombic, Pnma): density 8.22 g/cm³ (298 K).", "Measured on CoAs (Pnma): density 8.22 g/cm³ (300 K).", "Measured on CoAs (CoP type, Pnma): formation enthalpy -13.6 kcal/mol (298 K).", "Measured on CoAs (Cmcm): volume 13.43 Å³/atom (diffraction)."], "structure": {"cell": {"a": 3.541, "c": 4.989}, "sites": [["Co", "2a", 0, 0, 0], ["As", "2c", "1/3", "2/3", 0.25]], "relaxed_in": "r²SCAN", "before_relaxation": {"source": "a calculated one from the Materials Project", "space_group": "P6_3/mmc", "cell": {"a": 3.53, "c": 4.977}, "sites": [["Co", "2a", 0, 0, 0], ["As", "2c", "1/3", "2/3", 0.25]]}}, "notes_on_the_results": {"notes": ["Through its 6 As, Co shares faces with 2 Co, edges with 6 Co, and corners with 12 Co (Co–As–Co 129°).", "The formation energy is relative to ferromagnetic fcc Co (lower in r²SCAN than its usual form) and black As (not its usual form).", "Another structure of this formula, a measured one (COD 9007662) in space group Pnma, lies 26 meV per atom below the crystal. That structure has a formation energy of −0.190 eV per atom and 13.2 Å³ per atom, and is listed with 8 atoms in its primitive cell. On its own mesh of k-points, that structure's gap is zero in r²SCAN (a full calculation may find another magnetic order, and a gap that differs by about 1 eV).", "DFT often gives a metal weak moments that the real one lacks, so this one's may not be real.", "In its magnetic order, a distortion strains the crystal by up to 0.2%, which is averaged out in the structure that is given."]}, "run_times": {"relaxation_and_ground_state": ["r²SCAN single point, 11 runs: from 4 s (4 atoms, 700 k-points, light settings) to 18 s (8 atoms, 432 k-points, spin-polarised, light settings) on 4 vCPUs (AMD EPYC), summing to 79 s.", "r²SCAN single point (8 atoms, 2,600 k-points, spin-polarised): 21 s on 16 vCPUs (AMD EPYC).", "r²SCAN relaxation, 2 runs (4 atoms, 968 k-points): 7 s (6 steps) and 8 s (5 steps) on 4 vCPUs (AMD EPYC).", "r²SCAN relaxation, 3 runs: from 8 s (4 atoms, 4,693 k-points, 4 steps) to 11 s (4 atoms, 5,200 k-points, 5 steps) on 16 vCPUs (AMD EPYC), summing to 29 s.", "r²SCAN single point with band energies (8 atoms, 2,600 k-points, bands at 345 k-points, spin-polarised): 26 s on 16 vCPUs (AMD EPYC).", "Together these used 27 vCPU-minutes."]}}